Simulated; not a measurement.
{"formula": "V5S8", "space_group": "C2/m", "property": "dielectric response", "method": {"name": "r²SCAN+U (U = 1 eV on V) finite displacements for the vibrations and the Born charges, by forces and Berry phases, and PBEsol+U (U = 2.4 eV on V) perturbation theory for the electronic permittivity, at 0 K, in its magnetic order and averaged over that order's domains", "program": "dft", "known_error": "In our tests on magnetic insulators, nearly all with a U, PBEsol's electronic permittivity on its own structures was typically 17% above the measured one (17 crystals, whose mean errors ran from 5 to 40%), and in CrN, where it stood in as it does here, both permittivities were about 35% above those of one measured film."}, "notes": ["The indices and the reflectance, at normal incidence, hold well below the gap and above the vibrations, and the polarisability is by Clausius and Mossotti's relation. A single permittivity is a mean over directions, and the single index and the reflectance follow from the mean electronic permittivity. The principal indices are listed lowest first, and the birefringence is their spread.", "Tensors have x along a and y in the plane of a and b, and a Born tensor is that of the atom at its site's listed position, with a row for each direction of the field. An element's sites are numbered in the structure's order.", "The listed frequencies are harmonic, at Γ and transverse, with each degenerate set given once. Stability away from Γ wasn't calculated.", "The remaining notes are on the crystal's structure and ground state.", "r²SCAN can choose the wrong magnetic order, or give one to a crystal that really has none."], "caution": "Some of these results are doubtful; see the notes after them.", "structure": {"cell": {"a": 11.388, "b": 6.846, "c": 8.058, "beta": 134.02}, "sites": [["V", "2a", 0, 0, 0], ["V", "4h", 0, 0.2804, 0.5], ["V", "4i", 0.2778, 0, 0.0352], ["S", "4i", 0.0141, 0, 0.3186], ["S", "4i", 0.4435, 0, 0.6577], ["S", "8j", 0.21, 0.2457, 0.1675]], "relaxed_in": "r²SCAN", "starting_structure": "a calculated one from the Materials Project"}, "values": {"static_permittivity": 21.9, "electronic_permittivity": 18.2, "ionic_permittivity": 3.67, "refractive_index": 4.27, "principal_refractive_indices": [3.813, 4.094, 4.838], "birefringence": 1.025, "reflectance_below_the_gap": 0.385, "electronic_polarisability_Å3_per_formula_unit": 47.2, "static_permittivity_tensor": [[20.8, 0, 3.7], [0, 19.0, 0], [3.7, 0, 25.9]], "electronic_permittivity_tensor": [[15.4, 0, 2.6], [0, 16.8, 0], [2.6, 0, 22.6]], "born_charges_e": [{"site": "V1", "mean": 3.58, "tensor": [[7.52, 0, 0.51], [0, 1.22, 0], [1.69, 0, 2.0]]}, {"site": "V2", "mean": 1.48, "tensor": [[0.68, 0, -0.04], [0, 1.73, 0], [-0.27, 0, 2.04]]}, {"site": "V3", "mean": 1.74, "tensor": [[0.49, 0, 0.06], [0, 2.49, 0], [0.13, 0, 2.24]]}, {"site": "S1", "mean": -2.24, "tensor": [[-1.72, 0, 0.5], [0, -1.98, 0], [0.33, 0, -3.02]]}, {"site": "S2", "mean": -0.12, "tensor": [[-0.39, 0, 0.06], [0, 0.25, 0], [0.01, 0, -0.21]]}, {"site": "S3", "mean": -1.33, "tensor": [[-1.41, -0.69, -0.42], [-0.22, -1.55, 0.01], [-0.52, 0.38, -1.03]]}], "infrared_active_frequencies_cm-1": [141, 153, 160, 190, 212, 232, 241, 250, 251, 277, 279, 292, 322, 328, 333, 340, 342, 419], "permittivity_that_each_adds": [0.01, 0.13, 0.09, 0.16, 0.03, 0.77, 0.0, 0.01, 0.71, 0.06, 0.02, 0.76, 0.13, 0.24, 0.04, 0.24, 0.25, 0.02], "other_optical_frequencies_cm-1": [133, 138, 161, 172, 203, 216, 245, 253, 265, 267, 279, 280, 308, 315, 334, 336, 350, 391], "highest_polar_longitudinal_frequency_cm-1": 420}, "ground_state": {"method": "r²SCAN", "program": "dft", "energy_above_hull_meV_per_atom": 0, "magnetic_order": "antiferromagnetic"}, "notes_on_the_results": {"notes": ["In r²SCAN the gap is under 0.3 eV, so the crystal was relaxed again in r²SCAN+U, with a U of 1 eV on V. These results are for that crystal, and the structure that is given is the one from which it began. The new cell is 2.8% larger, and its gap on the k-mesh is 0.45 eV.", "Perturbation theory here doesn't take r²SCAN with spin, so the electronic permittivity is PBEsol+U's, on the same structure. HSE06 gave no electronic permittivity. The response to a field didn't converge with the k-points of our usual mesh, and no finer one was run. So PBEsol stood in for HSE06, with a U of 2.4 eV on V. In our tests PBEsol+U's value was 8 to 34% above HSE06's in seven magnets, and 81% in one with a narrow gap, so it doesn't compare well with another crystal's in HSE06.", "Of the 3.67 that the ions add to the mean permittivity, 0.77 comes from the vibration at 232 cm⁻¹ (kinetic energy 67% V and 33% S), 0.76 from that at 292 cm⁻¹ (56% S and 44% V) and 0.71 from that at 251 cm⁻¹ (77% S and 23% V). The lowest vibration that adds 0.1 or more is at 153 cm⁻¹ (69% V and 31% S), and adds 0.13. The polar vibrations' mean frequency, weighted by what each adds and taken over inverse squares, is 251 cm⁻¹.", "The lowest optical vibration's kinetic energy is 64% V and 36% S, and the highest one's 54% S and 46% V.", "With so narrow a gap the electronic permittivity can be far off.", "The structure's symmetry forbids piezoelectricity.", "A comparison in PBEsol, with a U of 2.4 eV on V, on the crystal relaxed again, gave no result. This cell's response would need more memory than we allow. That relaxation, and any run in PBEsol with phonons or Berry phases, count in this record's times, but not in its values.", "The remaining notes are on the crystal's structure and ground state.", "Only estimates put some other structures of this formula higher, so one may still be lower. They rest partly on a stored DFT result in the DFT code's r²SCAN+rVV10, shifted by a fit to the scale of the DFT code's r²SCAN, and partly on a structure that a learned potential relaxed, and DFT didn't.", "In its magnetic order, a distortion strains the crystal by up to 0.9% and shifts atoms by up to 0.07 Å, which is averaged out in the structure that is given.", "Calculated moments can open a gap as narrow as this crystal's in one that is really a metal, as r²SCAN's do in TaSe₂, though a real gap may also be wider."]}, "run_times": {"this_property": ["r²SCAN+U single point, 9 runs (26 atoms, spin-polarised): from 19 s (24 k-points) to 81 s (96 k-points) on 16 vCPUs, summing to 5.2 min.", "r²SCAN+U search for the lowest filling of the orbitals (26 atoms, 8 k-points, spin-polarised, light settings): 37 s on 4 vCPUs (AMD EPYC).", "r²SCAN+U relaxation (26 atoms, 60 k-points, spin-polarised, 9 steps): 4.3 min on 16 vCPUs (AMD EPYC).", "r²SCAN+U single point with band energies, 2 runs (26 atoms, 96 k-points, spin-polarised): 65 s (bands at 45 k-points) and 1.9 min (bands at 134 k-points) on 16 vCPUs (AMD EPYC).", "r²SCAN+U finite-difference Γ-point phonons with their ground state (26 atoms, 96 k-points, spin-polarised): 2.1 h on 16 vCPUs (AMD EPYC).", "r²SCAN+U single point with Berry-phase polarisation, 40 runs (26 atoms, 144 k-points, spin-polarised): 5.2 to 16 min each on 16 vCPUs, summing to 5.5 h.", "HSE06 single point (26 atoms, 18 k-points, spin-polarised): 17 min on 16 vCPUs (AMD EPYC).", "HSE06 DFPT permittivity and Born charges with their ground state (26 atoms, 18 k-points, spin-polarised): 3.2 h on 32 vCPUs (AMD EPYC).", "PBEsol+U single point, 9 runs (26 atoms, spin-polarised): from 12 s (24 k-points) to 76 s (100 k-points) on 16 vCPUs, summing to 5.0 min.", "PBEsol+U search for the lowest filling of the orbitals (26 atoms, 8 k-points, spin-polarised, light settings): 82 s on 4 vCPUs (AMD EPYC).", "PBEsol+U single point with band energies, 5 runs (26 atoms, spin-polarised): from 31 s (96 k-points, bands at 15 k-points) to 90 s (96 k-points, bands at 133 k-points) on 16 vCPUs (AMD EPYC), summing to 4.6 min.", "PBEsol+U DFPT permittivity and Born charges with their ground state (26 atoms, 96 k-points, spin-polarised): 83 min on 32 vCPUs (Intel Xeon).", "PBEsol+U relaxation (26 atoms, 60 k-points, spin-polarised, 8 steps): 2.8 min on 16 vCPUs (AMD EPYC).", "PBEsol+U DFPT Γ-point phonons, permittivity and Born charges with their ground state (26 atoms, 100 k-points, spin-polarised): 1.7 h on 32 vCPUs (AMD EPYC).", "PBEsol+U DFPT permittivity and Born charges with their ground state, out of memory (26 atoms, 360 k-points, spin-polarised): 1.7 h on 32 vCPUs (AMD EPYC).", "Together these used 386 vCPU-hours."]}}